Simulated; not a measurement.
{"formula": "Fr3Al2As3", "space_group": "P2_1/m", "property": "electric field gradients and quadrupole couplings", "method": {"name": "r²SCAN+rVV10", "program": "dft", "known_error": "In our tests on 74 crystals, 83 quadrupole couplings of various elements lay typically 10% from the measured ones, and within 25% four times in five, though small ones can be far off."}, "notes": ["The gradients are for atoms at rest. Vzz is the tensor's principal value of largest size. A coupling is the size of eQVzz/h, for the isotope's tabulated quadrupole moment Q (Stone, IAEA, INDC(NDS)-0833, 2021). A site's number counts its element's sites in the structure's order.", "We haven't compared a gradient at Fr1, Fr2 and Fr3 with measurement, so the known error doesn't cover it.", "The values leave out spin–orbit coupling.", "The remaining notes are on the crystal's structure and ground state.", "Nearly all the compounds of Fr from which the hull is built are copies of like elements' compounds, so a missing competing phase is likelier than usual.", "The gap in r²SCAN+rVV10 is typically 20 to 30% too narrow, by our tests."], "caution": "Some of these results are doubtful; see the notes after them.", "structure": {"cell": {"a": 8.267, "b": 6.088, "c": 11.041, "beta": 109.33}, "sites": [["Fr", "2e", 0.0282, 0.25, 0.1456], ["Fr", "2e", 0.3473, 0.25, 0.9354], ["Fr", "2e", 0.9574, 0.25, 0.5945], ["Al", "4f", 0.49, 0.0003, 0.3516], ["As", "2e", 0.3308, 0.25, 0.4651], ["As", "2e", 0.6641, 0.25, 0.2713], ["As", "2e", 0.7023, 0.25, 0.8082]], "relaxed_in": "r²SCAN+rVV10", "starting_structure": "a guess, made by putting other elements into another crystal's structure, with its cell estimated from like compounds, by learned potentials and a fit to DFT's volumes"}, "values": {"sites": {"Fr1": {"Vzz_1e21_V_per_m2": -20.2, "asymmetry": 0.22}, "Fr2": {"Vzz_1e21_V_per_m2": -17.3, "asymmetry": 0.96}, "Fr3": {"Vzz_1e21_V_per_m2": -19.8, "asymmetry": 0.39}, "Al": {"Vzz_1e21_V_per_m2": -1.88, "asymmetry": 0.72, "isotope": "27Al", "quadrupole_coupling_size_MHz": 6.67, "highest_NQR_line_MHz": 1.85}, "As1": {"Vzz_1e21_V_per_m2": -5.73, "asymmetry": 0.22, "Vzz_axis": "at 57° to its shortest bond (to Al)", "isotope": "75As", "quadrupole_coupling_size_MHz": 43.1, "highest_NQR_line_MHz": 21.7}, "As2": {"Vzz_1e21_V_per_m2": -8.39, "asymmetry": 0.2, "Vzz_axis": "at 90° to its shortest bond (to Al)", "isotope": "75As", "quadrupole_coupling_size_MHz": 63.1, "highest_NQR_line_MHz": 31.8}, "As3": {"Vzz_1e21_V_per_m2": -9.1, "asymmetry": 0.03, "Vzz_axis": "at 88° to its shortest bond (to Al)", "isotope": "75As", "quadrupole_coupling_size_MHz": 68.4, "highest_NQR_line_MHz": 34.2}}}, "ground_state": {"method": "r²SCAN+rVV10", "program": "dft", "energy_above_hull_meV_per_atom": 0, "magnetic_order": "none"}, "notes_on_the_results": {"notes": ["By Löwdin's projections, As1's p orbital along the axis of Vzz holds 1.50 electrons, and the two across it 1.29 each on average; As2's p orbital along the axis of Vzz holds 1.61 electrons, and the two across it 1.36 each on average; As3's p orbital along the axis of Vzz holds 1.63 electrons, and the two across it 1.36 each on average. These counts move charge from anions to cations, so they compare only between sites with like neighbours, and to about 0.03 electron. In our tests such counts followed large changes of a gradient, but not always those of about 10%.", "Where the asymmetry is near 1, Vzz's sign and axis say little."]}, "run_times": {"this_property": ["r²SCAN+rVV10 single point with electric field gradients (16 atoms, 72 k-points): 22 s on 16 vCPUs (Intel Xeon).", "r²SCAN+rVV10 single point (16 atoms, 72 k-points): 36 s on 16 vCPUs (Intel Xeon).", "Together these used 15 vCPU-minutes."]}}